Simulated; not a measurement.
{"formula": "Ti5Bi", "space_group": "P-62m", "property": "orbital make-up of the electronic states", "method": {"name": "r²SCAN, with Löwdin's projections of the states", "program": "our DFT code", "known_error": "In our tests on 61 crystals, our DFT code and VASP agreed within 0.05 eV on a centre and 1 point on a share nine times in ten, but another choice of orbitals often changes a share by 10 to 60% of itself, and typically moves a centre by 0.1 eV, or by 0.3 for an early metal's d and 0.7 for a metal's p."}, "notes": ["Our DFT code projects the states on free atoms' orbitals, made orthogonal by Löwdin's method, and our own script averages over energy, so counts and shares are approximate.", "A shell's centre is the mean energy of the middle 80% of its filled states, over all its element's atoms, and its marks are the means around their 10% and 90% points. Its count includes its share of the bonds, so a formally empty shell has one too.", "Energies are from the Fermi level, and states are counted down to −17 eV. A shell may have gaps between its marks, so its centre is a mean and needn't be a level. Weight in a distant band can pull a mark far out, and the centre too.", "Densities of states are of both spins, and are converged to about 5%, except beside narrow peaks and in dips. Those at the Fermi level are averaged over about 0.1 eV, so beside a steep edge they take in its tail.", "The rest of the states lies in shells that aren't named, such as most elements' outer s, or in no orbital, as between the atoms. Most metals' empty p shells aren't projected on, so their neighbours' counts and shares take in part of that weight.", "These states are calculated without spin–orbit coupling, which would split Bi 6p."], "caution": "The crystal's structure or ground state is in some doubt; see the notes after the results.", "values": {"filled_shells": {"Ti 3d": {"electrons_per_atom": 3.0, "centre_eV": -1.31, "lower_mark_eV": -3.3, "upper_mark_eV": -0.3}, "Bi 6s": {"electrons_per_atom": 1.6, "centre_eV": -12.31, "lower_mark_eV": -12.5, "upper_mark_eV": -9.7}, "Bi 6p": {"electrons_per_atom": 3.7, "centre_eV": -4.25, "lower_mark_eV": -5.5, "upper_mark_eV": -1.9}}, "states_at_the_fermi_level_per_eV_per_atom": 0.98, "mean_states_per_eV_per_atom_in_ranges_from_the_fermi_level": {"−1.5 to 0 eV": 1.23, "−0.3 to 0 eV": 1.05, "0 to 0.3 eV": 1.29, "0 to 1.5 eV": 1.5}, "shares_at_the_fermi_level_percent": {"Ti 3d": 89, "Bi 6p": 3, "the rest": 8}, "states_at_the_fermi_level_per_eV_per_atom_of_its_element": {"Ti 3d": 1.05, "Bi 6s": 0.015, "Bi 6p": 0.17}}, "structure": {"cell": {"a": 5.116, "c": 4.863}, "sites": [["Ti", "2c", "1/3", "2/3", 0], ["Ti", "3g", 0.3241, 0, 0.5], ["Bi", "1a", 0, 0, 0]], "relaxed_in": "r²SCAN", "starting_structure": "a calculated one from the Open Quantum Materials Database"}, "ground_state": {"method": "r²SCAN", "program": "our DFT code", "energy_above_hull_meV_per_atom": 109, "magnetic_order": "ferrimagnetic"}, "notes_on_the_results": {"notes": ["Within 1.5 eV of the Fermi level the density of states, per eV and atom and averaged over about 0.1 eV, is highest (1.89) at −1.15 eV. It stays above half of that from −1.73 to −0.73 eV, which reaches beyond those 1.5 eV. Within 1.5 eV of the Fermi level it is lowest (0.48) at −0.60 eV.", "The remaining notes are on the crystal's structure and ground state.", "Another structure of this formula, one from Alexandria in space group Cmmm, lies 89 meV per atom below the crystal.", "DFT often gives a metal weak moments that the real one lacks, so this one's may not be real."]}, "run_times": {"this_property": ["Our DFT code, r²SCAN single point with density of states (6 atoms, 448 k-points, 3,150-point k-mesh for the density of states, spin-polarised): 18 s on 16 vCPUs (AMD EPYC)."]}}